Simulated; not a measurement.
{"formula": "MgF2", "space_group": "P4_2/mnm", "property": "the electronic and static permittivities, Born charges and optical vibrations at Γ", "method": {"name": "the dielectric response, starting from the crystal as relaxed in HSE06", "program": "our DFT code", "run_in": "HSE06", "as_run": ["Our DFT code calculated the response to a field and the vibrations at Γ by perturbation theory in HSE06, for the relaxed crystal."], "by_quantity": ["birefringence: HSE06, of the electrons alone, at long wavelengths; in size", "refractive index: HSE06, of the electrons alone, at long wavelengths"], "in_general": "Perturbation theory gives the electronic permittivity and, except in most magnets, the Born charges. Where it can't take the ground state's functional, another stands in. Harmonic vibrations give the ions' part. Against measurements, r²SCAN's electronic permittivity was typically 5% off (HSE06's 2%), at worst 31% high or 66% low, and the top frequency 3%. Across 120 crystals, r²SCAN's static permittivity was typically 4% off below 20, and 21% above. Our DFT code gives the electrons' response and force constants. A repeat uses VASP. Our own scripts take slopes where runs give only forces or Berry phases, impose symmetry and sum rules, find the modes, and apply Gonze and Lee's formulas."}, "notes": ["Our DFT code calculated the response to a field and the vibrations at Γ by perturbation theory in HSE06, for the relaxed crystal."], "values": {"electronic_permittivity": 1.92, "static_permittivity": 5.3, "refractive_index": 1.384, "birefringence": 0.012, "lowest_optical_vibration_at_Γ_in_cm⁻¹": 95, "highest_vibration_at_Γ_without_the_longitudinal_shift_in_cm⁻¹": 511, "highest_vibration_at_Γ_with_the_longitudinal_shift_in_cm⁻¹": 617}, "structure": {"cell": {"a": 4.64, "c": 3.055}, "sites": [["Mg", "2a", 0, 0, 0], ["F", "4f", 0.3034, 0.3034, 0]], "relaxed_in": "HSE06", "starting_structure": "a measured one from the Crystallography Open Database"}, "notes_on_the_results": {"notes": ["Electronic permittivity ε∞, with the ions held: 1.90 in the plane of a and b and 1.94 along c, with a mean of 1.92. Well below the gap and above the vibrations, the mean gives a refractive index of 1.384, and the birefringence is 0.012, with the higher index for a field along c.", "Born charges in e, as means over directions: Mg +2.03, F −1.01 (principal values −1.21, −1.04 and −0.79).", "Static permittivity, with the ions free and the cell held: 5.55 in the plane of a and b and 4.80 along c, with a mean of 5.30. Of the 3.39 that the ions add to the mean, 1.44 comes from the vibration at 248 cm⁻¹ (kinetic energy 70% F and 30% Mg), 0.96 from that at 392 cm⁻¹ (61% Mg and 39% F) and 0.67 from that at 443 cm⁻¹ (59% F and 41% Mg). The polar vibrations' mean frequency, weighted by what each adds and taken over inverse squares, is 311 cm⁻¹.", "Optical vibrations at Γ, without the longitudinal shift, in cm⁻¹: 95, 208, 248* (×2), 287 (×2), 303, 392*, 396, 402* (×2), 415, 443* (×2), 511. Those marked * are infrared-active. The lowest one's kinetic energy is 100% F, and the highest one's 100% F. With the field that a long polar wave brings, the highest frequency in any direction is 617 cm⁻¹, and that vibration's kinetic energy is 61% Mg and 39% F."]}, "run_times": {"this_calculation": ["Our DFT code, HSE06 DFPT Γ-point phonons with their ground state (6 atoms, 128 k-points): 54 s on 16 vCPUs (Intel Xeon).", "Our DFT code, HSE06 single point (6 atoms, 48 k-points): 4 s on 16 vCPUs (Intel Xeon).", "Our DFT code, HSE06 DFPT permittivity and Born charges with their ground state (6 atoms, 48 k-points): 17 s on 16 vCPUs (Intel Xeon).", "Together these used 20 vCPU-minutes."]}}